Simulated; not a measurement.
{"formula": "ScRuIn3", "space_group": "Pm-3m", "property": "electric field gradients and quadrupole couplings", "method": {"name": "r²SCAN", "program": "dft", "known_error": "In our tests on 74 crystals, 83 quadrupole couplings of various elements lay typically 10% from the measured ones, and within 25% four times in five, though small ones can be far off."}, "notes": ["The gradients are for atoms at rest. Vzz is the tensor's principal value of largest size. A coupling is the size of eQVzz/h, for the isotope's tabulated quadrupole moment Q (Stone, IAEA, INDC(NDS)-0833, 2021). A site's number counts its element's sites in the structure's order.", "Spin–orbit coupling is left out, which can move the gradients at and beside In. In our tests it moved some heavy elements' by next to nothing, and Bi's in Bi₂Se₃ by over half."], "caution": "Some of these results are doubtful; see the notes after them.", "structure": {"cell": {"a": 6.682}, "sites": [["Sc", "3c", 0, 0.5, 0.5], ["Ru", "3d", 0.5, 0, 0], ["In", "1b", 0.5, 0.5, 0.5], ["In", "8g", 0.225, 0.225, 0.225]], "relaxed_in": "r²SCAN", "starting_structure": "a guess, made by putting other elements into a structure that a learned potential had relaxed, and scaling its cell"}, "values": {"sites": {"Sc": {"Vzz_1e21_V_per_m2": 3.01, "asymmetry": 0.0, "isotope": "45Sc", "quadrupole_coupling_size_MHz": 16.0, "highest_NQR_line_MHz": 3.43}, "Ru": {"Vzz_1e21_V_per_m2": 0.66, "asymmetry": 0.0, "isotope": "101Ru", "quadrupole_coupling_size_MHz": 7.36, "highest_NQR_line_MHz": 2.21}, "In1": {"Vzz_1e21_V_per_m2": 0.0}, "In2": {"Vzz_1e21_V_per_m2": 17.9, "asymmetry": 0.0, "Vzz_axis": "along ⟨111⟩", "isotope": "115In", "quadrupole_coupling_size_MHz": 335, "highest_NQR_line_MHz": 55.8}}}, "ground_state": {"method": "r²SCAN", "program": "dft", "energy_above_hull_meV_per_atom": 30, "magnetic_order": "none"}, "notes_on_the_results": {"notes": ["By Löwdin's projections, In2's p orbital along the axis of Vzz holds 0.59 electrons, and the two across it 0.80 each on average. These counts move charge from anions to cations, so they compare only between sites with like neighbours, and to about 0.03 electron. In our tests such counts followed large changes of a gradient, but not always those of about 10%.", "At Sc and Ru, a coarser mesh of k-points may change the gradient by up to a quarter, or by 0.04 × 10²¹ V/m² where it is small."]}, "run_times": {"this_property": ["r²SCAN single point with electric field gradients, 2 runs (15 atoms): 31 s (500 k-points) and 45 s (686 k-points) on 4 vCPUs (Intel Xeon).", "r²SCAN single point (15 atoms, 500 k-points): 47 s on 4 vCPUs (Intel Xeon).", "Together these used 8.2 vCPU-minutes."]}}